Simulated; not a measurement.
{"material": "CuAu(101) on VC(110) (rock salt structure)", "family": "metal films on conducting carbides and nitrides", "design": {"metal": "CuAu(101)", "substrate": "VC(110)"}, "interface": "CuAu(101) on VC(110) (rock salt structure)", "metal_structure": "L1₀", "model": "A clean film on a clean face, at 0 K. It is strained to a common cell with at least six of its atoms to a layer, and never to a smaller one or a multiple of that, even where the two lattices match, so it usually meets the face at many different sites. The work of adhesion is the work to part them, or twice the metal's surface energy if that is less. The contact angle follows from it by the Young–Dupré equation.", "method": "r²SCAN+rVV10 with PAW at 450 eV, in the DFT code. The learned potential PET-MAD searched for the face's reconstruction and the film's placing, and DFT relaxed the lowest that it found, with the ceramic's lower half held and the film's outer layers rigid. There is no dipole correction. The ceramic's surface energy is that of the lowest reconstruction that PET-MAD found in short searches of the face's smallest cell and of larger ones, by r²SCAN+rVV10, with its own PAW datasets and a smooth cutoff centred on 390 eV. It was relaxed on the slab's top, and the underside's share was taken off, so that the value is for a slab with it on both faces. A longer search might lower it. Each material's crystal, the ceramic's surface energy, the metal's and an insulator's band edges were calculated once beforehand, and aren't among this design's timed runs. The crystals and edges are from the DFT code, and a surface energy whose method isn't given above is from the DFT code.", "check_against_measurements": {"summary": "The work of adhesion was compared with published wetting, mostly read at second hand (Samsonov 1980, Xiao 1996, Nicholas 1998, Frage 2002, and others). Nearly all is of liquid drops, whose works were divided by 0.78, the median ratio of the liquids' measured tensions to the calculated surface energies. Only six pairs on these crystals were scored, too few for a verdict. Changes between Ag, Cu, Co and Ni on TiN were 0.89 J/m² off, against 1.68 for predicting none. The one change of substrate was 2.7 J/m² off, against a single doubtful angle for Co on ZrN, so the least change is supported only for a change of metal. On TiN and TiC, Ag, Cu, Co and Sn came out 0.5 to 1.2 J/m² too high. Pairs that reacted in the laboratory or were disputed were left out, though some are allowed here, such as Co on TiC. The angle was not scored, and the height is unchecked. Those six are all on the rock salt structure. Two that were found later, Cu on Mo₂C and Ag on Ti₂SnC, were missed by 0.1 and 0.2 J/m². The second was calculated to wet fully, so its value is just twice silver's surface energy. The other structures are unchecked, as are films of Sb, Bi and compounds.", "properties": {"work of adhesion": {"bar": "missed, with an error in a change of 1.30 J/m² where at most 0.45 was allowed, on 4 independent changes where 8 were needed", "least_change_taken_as_resolved": "1.5 J/m²"}}}, "warnings": ["The film is perfectly ordered, and none of its elements is let gather at a face. Its contact angle is only formal."], "caution": "Some of these results are doubtful; see the notes after them.", "work_of_adhesion_J_per_m2": null, "work_to_part_J_per_m2": null, "work_to_part_before_sides_relax_J_per_m2": null, "work_to_part_by_PET_MAD_J_per_m2": null, "given_back_as_sides_relax_J_per_m2": null, "contact_angle_degrees": null, "metal_surface_energy_J_per_m2": 1.41, "ceramic_surface_energy_mean_of_both_faces_J_per_m2": 3.3, "first_layer_above_highest_ceramic_atom_angstrom": 1.99, "first_layer_to_nearest_ceramic_atom": {"Au–C": {"least_angstrom": 2.36, "mean_angstrom": 2.63, "film_atoms": 6, "film_atoms_near_the_least": 4, "near_means_within_angstrom": 0.35}, "Au–V": {"least_angstrom": 2.68, "mean_angstrom": 2.8, "film_atoms": 6, "film_atoms_near_the_least": 6, "near_means_within_angstrom": 0.35}, "Cu–C": {"least_angstrom": 1.98, "mean_angstrom": 2.4, "film_atoms": 6, "film_atoms_near_the_least": 4, "near_means_within_angstrom": 0.35}, "Cu–V": {"least_angstrom": 2.5, "mean_angstrom": 2.62, "film_atoms": 6, "film_atoms_near_the_least": 6, "near_means_within_angstrom": 0.35}}, "in_the_top_angstrom_of_a_cell_of_the_bare_face": "1 C and 1 V, for the reconstruction under the film", "area_angstrom2": 72.7, "film_principal_strains": [-0.0304, -0.0324], "angle_as_laid_between_film_shortest_in_plane_bond_and_face_shortest_repeat_degrees": 32.2, "k_mesh": [3, 3, 1], "crystals": ["CuAu is indexed in P4/mmm, with a = 2.845 Å, c = 3.533 Å, as DFT relaxed it. It started from the Crystallography Open Database's entry 9004223, which PET-MAD relaxed first."], "structure_relaxed_by_PET_MAD": {"cell_angstrom": [[0.0, 8.277, 0.0], [-8.779, 0.0, 0.0], [0.0, 0.0, 27.454]], "elements": ["C", "C", "C", "C", "C", "C", "V", "V", "V", "V", "V", "V", "C", "C", "C", "C", "C", "C", "V", "V", "V", "V", "V", "V", "C", "C", "C", "C", "C", "C", "V", "V", "V", "V", "V", "V", "C", "C", "C", "C", "C", "C", "V", "V", "V", "V", "V", "V", "C", "C", "C", "C", "C", "C", "V", "V", "V", "V", "V", "V", "C", "C", "C", "C", "C", "C", "V", "V", "V", "V", "V", "V", "Cu", "Cu", "Cu", "Cu", "Cu", "Cu", "Au", "Au", "Au", "Au", "Au", "Au", "Cu", "Cu", "Cu", "Cu", "Cu", "Cu", "Au", "Au", "Au", "Au", "Au", "Au", "Cu", "Cu", "Cu", "Cu", "Cu", "Cu", "Au", "Au", "Au", "Au", "Au", "Au", "Cu", "Cu", "Cu", "Cu", "Cu", "Cu", "Au", "Au", "Au", "Au", "Au", "Au"], "positions_angstrom": [[-5.851, 2.072, 5.5], [-5.851, 6.21, 5.5], [-2.925, 2.072, 5.5], [-2.925, 6.21, 5.5], [-8.777, 2.072, 5.5], [-8.777, 6.21, 5.5], [-5.851, 0.001, 5.727], [-5.851, 4.139, 5.727], [-2.925, 0.001, 5.727], [-2.925, 4.139, 5.727], [-8.777, 0.001, 5.727], [-8.777, 4.139, 5.727], [-4.389, 0.001, 6.979], [-4.389, 4.14, 6.979], [-1.462, 0.001, 6.979], [-1.462, 4.14, 6.979], [-7.315, 0.001, 6.979], [-7.315, 4.14, 6.979], [-4.388, 2.07, 6.954], [-4.388, 6.209, 6.954], [-1.462, 2.07, 6.954], [-1.462, 6.209, 6.954], [-7.314, 2.07, 6.954], [-7.314, 6.209, 6.954], [-5.852, 2.069, 8.469], [-5.852, 6.207, 8.469], [-2.926, 2.069, 8.469], [-2.926, 6.207, 8.469], [0.0, 2.069, 8.469], [0.0, 6.207, 8.469], [-5.852, 0.0, 8.469], [-5.852, 4.138, 8.469], [-2.926, 0.0, 8.469], [-2.926, 4.138, 8.469], [0.0, 0.0, 8.469], [0.0, 4.138, 8.469], [-4.393, 0.004, 9.926], [-4.394, 4.133, 9.927], [-1.463, 0.003, 9.934], [-1.463, 4.133, 9.933], [-7.311, 0.004, 9.927], [-7.311, 4.133, 9.927], [-4.396, 2.071, 9.936], [-4.39, 6.208, 9.912], [-1.464, 2.07, 9.931], [-1.463, 6.207, 9.915], [-7.314, 2.07, 9.937], [-7.318, 6.208, 9.911], [-5.854, 2.067, 11.461], [-5.853, 6.205, 11.379], [-2.928, 2.066, 11.451], [-2.923, 6.205, 11.413], [-8.779, 2.066, 11.453], [-8.786, 6.205, 11.414], [-5.855, 0.003, 11.404], [-5.855, 4.131, 11.403], [-2.931, -0.001, 11.444], [-2.931, 4.136, 11.446], [-8.78, -0.002, 11.446], [-8.779, 4.136, 11.449], [-4.35, -0.008, 12.931], [-4.348, 4.138, 12.932], [-1.464, -0.024, 12.929], [-1.464, 4.157, 12.927], [-7.357, -0.009, 12.928], [-7.361, 4.138, 12.93], [-4.383, 2.068, 12.73], [-4.394, 6.207, 12.654], [-1.465, 2.065, 12.726], [-1.467, 6.206, 12.69], [-7.324, 2.068, 12.733], [-7.313, 6.208, 12.651], [-1.456, 13.01, 14.82], [-5.858, 12.826, 14.155], [-1.478, 10.342, 15.25], [-5.858, 10.343, 15.146], [-1.457, 7.674, 14.821], [-5.858, 7.858, 14.163], [-3.701, 11.729, 15.177], [-8.01, 11.725, 15.19], [-3.7, 8.956, 15.177], [-8.01, 8.959, 15.188], [-3.651, 14.481, 15.228], [-8.001, 14.48, 15.235], [-3.578, 13.11, 17.516], [-7.954, 13.118, 17.526], [-3.547, 10.346, 17.445], [-7.96, 10.342, 17.464], [-3.579, 7.575, 17.517], [-7.953, 7.573, 17.522], [-1.353, 11.762, 17.421], [-5.749, 11.74, 17.411], [-1.354, 8.927, 17.426], [-5.746, 8.944, 17.408], [-1.38, 14.483, 17.213], [-5.768, 14.48, 17.176], [-0.962, 13.106, 19.738], [-5.352, 13.106, 19.738], [-0.962, 10.347, 19.738], [-5.352, 10.347, 19.738], [-0.962, 7.588, 19.738], [-5.352, 7.588, 19.738], [-3.157, 11.726, 19.738], [-7.546, 11.726, 19.738], [-3.157, 8.967, 19.738], [-7.546, 8.967, 19.738], [-3.157, 14.485, 19.738], [-7.546, 14.485, 19.738], [-2.689, 13.106, 21.954], [-7.079, 13.106, 21.954], [-2.689, 10.347, 21.954], [-7.079, 10.347, 21.954], [-2.689, 7.588, 21.954], [-7.079, 7.588, 21.954], [-0.495, 11.726, 21.954], [-4.884, 11.726, 21.954], [-0.495, 8.967, 21.954], [-4.884, 8.967, 21.954], [-0.495, 14.485, 21.954], [-4.884, 14.485, 21.954]]}, "structure_relaxed_by_DFT": {"cell_angstrom": [[0.0, 8.277, 0.0], [-8.779, 0.0, 0.0], [0.0, 0.0, 27.454]], "elements": ["C", "C", "C", "C", "C", "C", "V", "V", "V", "V", "V", "V", "C", "C", "C", "C", "C", "C", "V", "V", "V", "V", "V", "V", "C", "C", "C", "C", "C", "C", "V", "V", "V", "V", "V", "V", "C", "C", "C", "C", "C", "C", "V", "V", "V", "V", "V", "V", "C", "C", "C", "C", "C", "C", "V", "V", "V", "V", "V", "V", "C", "C", "C", "C", "C", "C", "V", "V", "V", "V", "V", "V", "Cu", "Cu", "Cu", "Cu", "Cu", "Cu", "Au", "Au", "Au", "Au", "Au", "Au", "Cu", "Cu", "Cu", "Cu", "Cu", "Cu", "Au", "Au", "Au", "Au", "Au", "Au", "Cu", "Cu", "Cu", "Cu", "Cu", "Cu", "Au", "Au", "Au", "Au", "Au", "Au", "Cu", "Cu", "Cu", "Cu", "Cu", "Cu", "Au", "Au", "Au", "Au", "Au", "Au"], "positions_angstrom": [[-5.851, 2.072, 5.5], [-5.851, 6.21, 5.5], [-2.925, 2.072, 5.5], [-2.925, 6.21, 5.5], [-8.777, 2.072, 5.5], [-8.777, 6.21, 5.5], [-5.851, 0.001, 5.727], [-5.851, 4.139, 5.727], [-2.925, 0.001, 5.727], [-2.925, 4.139, 5.727], [-8.777, 0.001, 5.727], [-8.777, 4.139, 5.727], [-4.389, 0.001, 6.979], [-4.389, 4.14, 6.979], [-1.462, 0.001, 6.979], [-1.462, 4.14, 6.979], [-7.315, 0.001, 6.979], [-7.315, 4.14, 6.979], [-4.388, 2.07, 6.954], [-4.388, 6.209, 6.954], [-1.462, 2.07, 6.954], [-1.462, 6.209, 6.954], [-7.314, 2.07, 6.954], [-7.314, 6.209, 6.954], [-5.852, 2.069, 8.469], [-5.852, 6.207, 8.469], [-2.926, 2.069, 8.469], [-2.926, 6.207, 8.469], [0.0, 2.069, 8.469], [0.0, 6.207, 8.469], [-5.852, 0.0, 8.469], [-5.852, 4.138, 8.469], [-2.926, 0.0, 8.469], [-2.926, 4.138, 8.469], [0.0, 0.0, 8.469], [0.0, 4.138, 8.469], [-4.391, 0.001, 9.922], [-4.391, 4.135, 9.922], [-1.464, 0.002, 9.926], [-1.463, 4.135, 9.926], [-7.314, 0.002, 9.922], [-7.313, 4.135, 9.922], [-4.386, 2.067, 9.928], [-4.39, 6.205, 9.906], [-1.463, 2.068, 9.934], [-1.464, 6.206, 9.907], [-7.319, 2.068, 9.927], [-7.314, 6.206, 9.904], [-5.852, 2.07, 11.421], [-5.853, 6.208, 11.38], [-2.927, 2.07, 11.423], [-2.921, 6.208, 11.383], [-8.777, 2.07, 11.42], [-8.786, 6.208, 11.382], [-5.852, -0.001, 11.403], [-5.852, 4.141, 11.405], [-2.924, 0.012, 11.416], [-2.925, 4.129, 11.416], [-8.78, 0.011, 11.414], [-8.779, 4.13, 11.413], [-4.364, 0.001, 12.946], [-4.363, 4.138, 12.946], [-1.462, -0.031, 12.947], [-1.462, 4.173, 12.946], [-7.342, 0.001, 12.939], [-7.343, 4.138, 12.939], [-4.394, 2.07, 12.701], [-4.384, 6.209, 12.65], [-1.461, 2.07, 12.702], [-1.466, 6.209, 12.657], [-7.31, 2.07, 12.7], [-7.323, 6.209, 12.647], [-1.469, 13.069, 14.832], [-5.86, 12.964, 14.213], [-1.492, 10.343, 15.199], [-5.87, 10.344, 15.051], [-1.47, 7.622, 14.832], [-5.86, 7.724, 14.217], [-3.712, 11.737, 15.111], [-8.025, 11.734, 15.11], [-3.713, 8.952, 15.11], [-8.024, 8.955, 15.11], [-3.744, 14.483, 15.248], [-7.932, 14.483, 15.253], [-3.604, 13.087, 17.46], [-8.002, 13.092, 17.464], [-3.588, 10.344, 17.374], [-7.998, 10.344, 17.383], [-3.604, 7.602, 17.46], [-8.002, 7.597, 17.464], [-1.39, 11.755, 17.347], [-5.784, 11.732, 17.328], [-1.39, 8.934, 17.348], [-5.784, 8.957, 17.329], [-1.413, 14.482, 17.133], [-5.795, 14.482, 17.269], [-0.939, 13.104, 19.652], [-5.328, 13.104, 19.652], [-0.939, 10.345, 19.652], [-5.328, 10.345, 19.652], [-0.939, 7.586, 19.652], [-5.328, 7.586, 19.652], [-3.133, 11.725, 19.652], [-7.523, 11.725, 19.652], [-3.133, 8.966, 19.652], [-7.523, 8.966, 19.652], [-3.133, 14.484, 19.652], [-7.523, 14.484, 19.652], [-2.666, 13.104, 21.868], [-7.055, 13.104, 21.868], [-2.666, 10.345, 21.868], [-7.055, 10.345, 21.868], [-2.666, 7.586, 21.868], [-7.055, 7.586, 21.868], [-0.471, 11.725, 21.868], [-4.86, 11.725, 21.868], [-0.471, 8.966, 21.868], [-4.86, 8.966, 21.868], [-0.471, 14.484, 21.868], [-4.86, 14.484, 21.868]]}, "notes_on_the_results": {"warnings": ["The film wasn't laid on the reconstruction whose surface energy is given, but on a costlier one. On the lower one its height, its structure and any barrier could differ a good deal."], "why_null": "Values of work_of_adhesion_J_per_m2, work_to_part_J_per_m2, work_to_part_before_sides_relax_J_per_m2, work_to_part_by_PET_MAD_J_per_m2, given_back_as_sides_relax_J_per_m2 and contact_angle_degrees that aren't known to be sound are left out."}, "run_times": ["search of a film's placings with PET-MAD (120 atoms): 119 s on 16 vCPUs (AMD EPYC).", "r²SCAN+rVV10 relaxation of a slab, 5 runs (48 to 120 atoms): 59 to 420 s each on 16 vCPUs (AMD EPYC, Intel Xeon)."]}